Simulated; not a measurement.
{"formula": "La2Ru2Cu", "space_group": "C2/c", "property": "electric field gradients and quadrupole couplings", "method": {"name": "r²SCAN", "program": "dft", "known_error": "In our tests on 74 crystals, 83 quadrupole couplings of various elements lay typically 10% from the measured ones, and within 25% four times in five, though small ones can be far off."}, "notes": ["The gradients are for atoms at rest. Vzz is the tensor's principal value of largest size. A coupling is the size of eQVzz/h, for the isotope's tabulated quadrupole moment Q (Stone, IAEA, INDC(NDS)-0833, 2021)."], "caution": "Some of these results are doubtful; see the notes after them.", "structure": {"cell": {"a": 9.361, "b": 5.508, "c": 8.504, "beta": 104.66}, "sites": [["La", "8f", 0.1417, 0.1687, 0.1421], ["Ru", "8f", 0.1412, 0.3825, 0.5149], ["Cu", "4e", 0, 0.6348, 0.25]], "relaxed_in": "r²SCAN", "starting_structure": "a calculated one from the Alexandria database"}, "values": {"sites": {"La": {"Vzz_1e21_V_per_m2": 12.6, "asymmetry": 0.63, "isotope": "139La", "quadrupole_coupling_size_MHz": 62.8, "highest_NQR_line_MHz": 12.9}, "Ru": {"Vzz_1e21_V_per_m2": 6.28, "asymmetry": 0.46, "isotope": "101Ru", "quadrupole_coupling_size_MHz": 69.8, "highest_NQR_line_MHz": 20.2}, "Cu": {"Vzz_1e21_V_per_m2": -4.7, "asymmetry": 0.64, "Vzz_axis": "at 34° to its shortest bond (to Ru)", "isotope": "63Cu", "quadrupole_coupling_size_MHz": 25.0, "highest_NQR_line_MHz": 13.3}}}, "ground_state": {"method": "r²SCAN", "program": "dft", "energy_above_hull_meV_per_atom": 77, "magnetic_order": "none"}, "notes_on_the_results": {"notes": ["By Löwdin's projections, Cu's d orbitals hold 9.69 electrons, and dxy + dx²−y² − (dxz + dyz)/2 − dz² is +0.04, with z along the axis of Vzz. These counts move charge from anions to cations, so they compare only between sites with like neighbours, and to about 0.03 electron. A positive imbalance makes Vzz more positive, but uneven p orbitals, which aren't counted, often outweigh it.", "At La and Ru, a coarser mesh of k-points may change the gradient by up to a quarter, or by 0.04 × 10²¹ V/m² where it is small."]}, "run_times": {"this_property": ["r²SCAN single point with electric field gradients, 2 runs (10 atoms): 37 s (918 k-points) and 72 s (1,800 k-points) on 16 vCPUs (Intel Xeon).", "r²SCAN single point (10 atoms, 405 k-points): 13 s on 16 vCPUs (AMD EPYC).", "Together these used 33 vCPU-minutes."]}}